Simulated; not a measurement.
{"step": "SiH2OH* → SiHOH* + H*", "face": "Mo(111)", "about": "Part of a network of reactions for the thermal atomic layer deposition of Mo on itself. The slab was cut from the crystal at rev-vdW-DF2's lattice (a = 3.149 Å), and is 9.7 Å thick, with its lowest 50% of atoms held. In rev-vdW-DF2 its surface energy is 8% above that of the lowest face that was tried, (110). In rev-vdW-DF2's tests of this slab with Cl, CO and an adatom, a finer k-mesh than the energies' moved an energy of adsorption by up to 0.03 eV (1.5%), a wider cell (where the site was the same) by 0.010 eV (0.6%), and more held layers by 0.06 eV (3.7%), where the percentages are of those energies' mean size.", "method": "Plane-wave PAW DFT in our DFT code. rev-vdW-DF2 made the structures and vibrations, from starts that learned potentials proposed, and r²SCAN+rVV10, optB88-vdW and RPBE are single points on those structures. optB88-vdW is close kin to rev-vdW-DF2, so their agreement shows little, and RPBE has no dispersion, so it binds large fragments too weakly. A star marks what is adsorbed. Each fragment is alone in its cell on a clean face, where a film that grows is crowded and rough. Energies are electronic, with no zero-point energy unless they say so. The slab is Mo84, with its lowest 42 atoms held, in a cell of 1.20 nm² by 25 Å, with a dipole correction. Its k-mesh is 2×2 shifted for structures and 3×3 shifted for energies, which are extrapolated from a Gaussian smearing of 0.2 eV. Each energy had a search for lower electronic states. rev-vdW-DF2's also tested for a magnet, and the other methods have spin only where it found one. Wavenumbers are with the slab held still, so by the reduced mass the stretch of a bond to one of its atoms is too low, by up to about half where that atom is much the lighter. Reactants and products are each at their lowest found, and apart, from runs that aren't among those timed here. Atoms count as bonded within 1.22 times the sum of their covalent radii plus 0.1 Å, and hollows of different stacking aren't told apart.", "search": "The learned potential PET-MAD began 18 scans and 40 guesses with the bonds half made, and refined the lowest, which it also tried at 24 other places. Another learned potential climbed from 32 copies of the lowest tops. DFT tried 1 of the lowest paths, and a lower one may exist. Moves between sites and conformers are taken to be faster than the step. One calculator jumped between all these structures, which is the likely cause of any warning on its trajectory's energy.", "known_errors": ["Against 15 barriers of small molecules on Ru, Rh, Ir and NiAl, derived from measurements (three are those of functionals that match molecular beams, one of them RPBE), the mean absolute error was 0.41 eV (46% of the mean size) in rev-vdW-DF2, 0.50 (55%) in r²SCAN+rVV10, 0.35 (39%) in optB88-vdW and 0.16 (18%) in RPBE. On average rev-vdW-DF2 put the 7 from the gas 0.56 eV (77%) too low, the 5 splittings on the surface 0.29 eV (31%) too low and the 3 recombinations 0.28 eV (22%) too high. In rev-vdW-DF2, 29 differences between them of over 0.2 eV (0.87 on average) were 58% off, and 86% had the right sign. So rev-vdW-DF2 missed our pass mark (0.2 eV and 25%, with differences under 50% off and 85% right in sign). RPBE met it. Trends between faces are barely tested. No measured case had a halogen, a precursor or a large ligand, or was on Mo or a silicide.", "A random 162 steps were searched again on PET-MAD alone, about three times as hard and from another seed. In rev-vdW-DF2 its top was over 0.1 eV lower (about 14% of a typical barrier) in 24, and that much higher in 11. Only 10 of the lower ones were converged saddles that lead to the products, and those were at most 0.5 eV lower.", "As a test of the program alone, VASP made r²SCAN+rVV10 single points on the same structures for 1099 steps of smaller fragments without spin. Its barriers differed from our DFT code's by a mean 0.004 eV (0.6% of their mean size), and by at most 0.03."], "outcome": "The top is a saddle that was converged on DFT's forces, with a negative curvature along its mode. DFT relaxations from its two sides gave the structures before and after it. Those could stop at 0.05 eV/Å, so either may be a shelf and no true minimum.", "top_above_the_reactants_eV": {"rev-vdW-DF2": 0.24, "r²SCAN+rVV10": 0.23, "optB88-vdW": 0.27, "RPBE": 0.25, "range": "0.04 eV, 16% of their mean size (0.04 eV without RPBE)"}, "reaction_energy_eV": {"rev-vdW-DF2": -0.16, "r²SCAN+rVV10": -0.18, "optB88-vdW": -0.17, "RPBE": -0.18, "range": "0.02 eV, 12% of their mean size (0.02 eV without RPBE)", "signs": "agree"}, "rates": {"about": "By transition-state theory, at kT/h over the highest in free energy of the top and the two sides, with no tunnelling, diffusion or count of equivalent paths. Where two fragments meet, a constant is per site, and is to be multiplied by both coverages. The adsorbate's atoms vibrate harmonically on a rigid slab, with imaginary modes and those under 50 cm⁻¹ raised to that, which understates the entropy of what is loosely bound.", "°C": [200, 300, 400], "forward": {"rev-vdW-DF2_zero_point_change_to_the_top_eV": -0.05, "rev-vdW-DF2_prefactor_over_the_top_at_300_°C_per_s": "8.5e+12", "log10_rate_constant_per_s": {"rev-vdW-DF2": [10.9, 11.3, 11.6], "r²SCAN+rVV10": [11.0, 11.4, 11.6], "optB88-vdW": [10.6, 11.1, 11.4], "RPBE": [10.8, 11.2, 11.5], "range": [0.4, 0.3, 0.2], "range_without_RPBE": [0.4, 0.3, 0.2]}}, "backward": {"rev-vdW-DF2_zero_point_change_to_the_top_eV": -0.01, "rev-vdW-DF2_prefactor_over_the_top_at_300_°C_per_s": "4.4e+12", "log10_rate_constant_per_s": {"rev-vdW-DF2": [8.4, 9.1, 9.7], "r²SCAN+rVV10": [8.3, 9.1, 9.6], "optB88-vdW": [8.0, 8.8, 9.4], "RPBE": [8.1, 8.9, 9.5], "range": [0.4, 0.3, 0.3], "range_without_RPBE": [0.4, 0.3, 0.3]}}}, "in_rev-vdW-DF2": {"apart": {"SiH2OH*": "O to 1 Mo; Si to 7 Mo; H to 1 Mo (×2)", "H*": "H to 2 Mo", "SiHOH*": "O to 1 Mo; Si to 7 Mo; H to 1 Mo"}, "along_the_path": {"before": {"eV_against_the_top_on_the_structures_mesh": -0.24, "parting_Si3–H4_Å": 1.64, "bonded": "O to 1 Mo; Si to 7 Mo; H to 1 Mo (×2)"}, "top": {"eV_against_the_top_on_the_structures_mesh": 0.0, "parting_Si3–H4_Å": 1.81, "bonded": "O to 1 Mo; Si to 7 Mo; H to 1 Mo (×2)"}, "after": {"eV_against_the_top_on_the_structures_mesh": -0.39, "parting_Si3–H4_Å": 3.67, "bonded": "O to 1 Mo; Si to 7 Mo; H to 2 Mo; H to 1 Mo"}}, "at_the_top": {"bonds_to_the_slab_Å": {"O1–Mo(s)": [2.27], "Si3–Mo(s)": [2.48, 2.59, 2.63, 2.86, 2.9, 3.09, 3.12], "H4–Mo(s)": [1.85], "H5–Mo(s)": [1.91]}, "own_bonds_Å": {"O1–H2": 0.98, "O1–Si3": 1.78, "Si3–H4": 1.81, "Si3–H5": 1.68}, "bader_charge_e": -0.8, "bader_charges_e": {"O1": -1.35, "H2": 0.56, "Si3": 1.05, "H4": -0.47, "H5": -0.59}, "work_function_eV": {"clean": 4.27, "with_it": 4.18}, "d_band_centre_of_the_bonded_atoms_when_clean_eV": -0.17, "largest_move_of_a_slab_atom_Å": 0.16, "wavenumbers_cm-1": "524i 163 184 248 263 294 493 519 594 844 869 1169 1303 1498 3592", "structure_Å": "O1 0.00 0.00 1.93; H2 0.60 -0.62 2.39; Si3 0.90 1.13 0.88; H4 -0.52 2.16 1.33; H5 2.32 0.74 1.69; Mo(s) -0.88 -0.96 0.07; Mo(s) 0.81 1.00 -1.60; Mo(s) -1.75 1.49 -0.68; Mo(s) 1.65 -1.44 -0.72; Mo(s) 2.51 2.97 -0.67; Mo(s) -0.03 3.41 0.06; Mo(s) 3.33 0.53 0.09"}}, "run_times": ["a search for a fragment's poses with the learned potential PET-MAD (89 atoms): 151 s on 16 vCPUs (AMD EPYC).", "a search for a step's saddles with the learned potential PET-MAD (89 atoms): 778 s on 16 vCPUs (Intel Xeon).", "rev-vdW-DF2 search for a saddle and its ends in our DFT code, with the learned potential PET-MAD choosing the steps (89 atoms): 755 s on 16 vCPUs (AMD EPYC).", "rev-vdW-DF2 relaxation of a slab in our DFT code (84 atoms): 71 s on 16 vCPUs (Intel Xeon).", "rev-vdW-DF2 single point on a slab in our DFT code, with a search for lower electronic states, 3 runs (84 to 89 atoms): 55 to 1,364 s each on 16 vCPUs (AMD EPYC, Intel Xeon).", "r²SCAN+rVV10 single point on a slab in our DFT code, with a search for lower electronic states, 2 runs (84 to 89 atoms): 183 to 213 s each on 16 vCPUs (AMD EPYC).", "optB88-vdW single point on a slab in our DFT code, with a search for lower electronic states, 2 runs (84 to 89 atoms): 81 to 98 s each on 16 vCPUs (AMD EPYC, Intel Xeon).", "RPBE single point on a slab in our DFT code, with a search for lower electronic states, 2 runs (84 to 89 atoms): 135 to 168 s each on 16 vCPUs (Intel Xeon).", "searches for saddles and their ends with a learned potential, and not DFT (89 atoms): 25 s on one shared H100.", "rev-vdW-DF2 force constants of an adsorbate by finite differences in our DFT code (89 atoms): 558 s on 16 vCPUs (AMD EPYC)."]}